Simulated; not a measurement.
{"formula": "Na2Se2", "space_group": "P6_3/mmc", "property": "lattice thermal conductivity", "of": {"temperature_K": 300}, "method": {"name": "the phonons' Boltzmann equation with three-phonon, four-phonon and isotope scattering, and wave-like tunnelling between branches, on forces from r²SCAN+rVV10", "program": "The DFT code, phono3py 4.13 and FourPhonon 1.3, with our own scripts for the force constants", "known_error": "In our test of r²SCAN near 300 K on 7 crystals with such strongly damped phonons, it was typically a factor of 1.4 from the measured value, and mostly too low."}, "notes": ["The conductivity is a mean over directions, for the perfect lattice as it is at 0 K, whether or not that survives to this temperature.", "The force constants were fitted to the forces in 78 randomly displaced supercells, with Born charges found by perturbation theory with r²SCAN.", "The strongest bonds set the cubic forces' share, which says little of a loosely held atom.", "The carriers' medians are weighted by the heat that each mode carries, and that of the free path needn't be the product of the other two. These medians follow whichever modes still carry the heat, so more scattering can raise them.", "Branches are counted from the lowest at each wavevector.", "The phonons' mesh has 1,575 wavevectors, and a listed mode's share of the heat is that of all its equivalent wavevectors together. The modes nearest Γ also stand for the longer waves that the mesh misses, so their shares, and those of the lowest frequencies, depend on the mesh.", "Tunnelling between branches is in the conductivity, and is left out of the shares of the heat and of the medians.", "An element's sites are numbered in the order in which the structure lists them.", "Wavevectors q are in the reciprocal axes of the conventional cell."], "caution": "Some of these results are doubtful; see the notes after them.", "structure": {"cell": {"a": 4.626, "c": 10.668}, "sites": [["Na", "2a", 0, 0, 0], ["Na", "2c", "1/3", "2/3", 0.25], ["Se", "4f", "1/3", "2/3", 0.6354]], "relaxed_in": "r²SCAN+rVV10", "starting_structure": "a calculated one from the Materials Project"}, "values": {"conductivity_W_per_m_K": 1.3, "conductivity_by_axis_W_per_m_K": {"a": 1.5, "b": 1.5, "c": 1.1}, "isotopically_pure_conductivity_W_per_m_K": 1.3, "conductivity_in_100_nm_grains_W_per_m_K": 1.1, "conductivity_by_axis_within_one_100_nm_grain_W_per_m_K": {"a": 1.2, "b": 1.2, "c": 0.88}, "frequency_below_which_heat_is_carried_in_100_nm_grains_cm-1": {"50%": 50, "90%": 88}, "percent_of_heat_by_the_lowest_three_branches_in_100_nm_grains": 63, "lattice_thermal_diffusivity_mm2_per_s": 0.82, "isochoric_heat_capacity_MJ_per_m3_K": 1.61, "heat_carriers": {"median_free_path_nm": 9.0, "median_speed_km_per_s": 1.8, "median_lifetime_ps": 4.9, "percent_of_heat_capacity_that_carries_half_the_heat": 2.0}, "frequency_below_which_heat_is_carried_cm-1": {"50%": 45, "90%": 85}, "percent_of_heat_by_frequency_cm-1": {"0 to 20": 16, "20 to 30": 17, "30 to 40": 11, "40 to 50": 14, "50 to 60": 15, "60 to 70": 8, "70 to 80": 6, "80 to 90": 5, "90 to 100": 3, "over 100": 4}, "percent_of_heat_by_branch": {"1": 23, "2": 22, "3": 24, "4": 7, "5": 6, "6": 6, "7 to 24": 12}, "modes_that_carry_the_most_heat": [{"branch": 3, "at": "q = (1/15, 0, 0)", "equivalent_wavevectors": 6, "frequency_cm-1": 21, "speed_km_per_s": 3.7, "lifetime_ps": 33, "percent_of_heat": 5.8}, {"branch": 1, "at": "q = (1/15, 0, 0)", "equivalent_wavevectors": 6, "frequency_cm-1": 10, "speed_km_per_s": 1.8, "lifetime_ps": 120, "percent_of_heat": 5.0}, {"branch": 2, "at": "q = (1/15, 0, 1/7)", "equivalent_wavevectors": 12, "frequency_cm-1": 17, "speed_km_per_s": 2.3, "lifetime_ps": 30, "percent_of_heat": 3.4}, {"branch": 3, "at": "q = (1/15, 0, 1/7)", "equivalent_wavevectors": 12, "frequency_cm-1": 25, "speed_km_per_s": 3.4, "lifetime_ps": 13, "percent_of_heat": 3.0}, {"branch": 3, "at": "q = (0, 0, 1/7)", "equivalent_wavevectors": 2, "frequency_cm-1": 17, "speed_km_per_s": 3.8, "lifetime_ps": 47, "percent_of_heat": 2.4}, {"branch": 1, "at": "q = (1/15, 0, 1/7)", "equivalent_wavevectors": 12, "frequency_cm-1": 13, "speed_km_per_s": 1.8, "lifetime_ps": 20, "percent_of_heat": 1.4}, {"branch": 1, "at": "q = (1/15, 1/15, 1/7)", "equivalent_wavevectors": 12, "frequency_cm-1": 20, "speed_km_per_s": 1.9, "lifetime_ps": 17, "percent_of_heat": 1.1}, {"branch": 3, "at": "q = (2/15, 0, 1/7)", "equivalent_wavevectors": 12, "frequency_cm-1": 42, "speed_km_per_s": 3.3, "lifetime_ps": 5.9, "percent_of_heat": 1.0}], "heat_capacity_weighted_anharmonic_linewidth_percent_of_frequency": 6.9, "cubic_forces_at_classical_thermal_displacements_percent_of_harmonic": 28, "four_phonon_percent_of_heat_carrying_phonons_scattering": 13, "tunnelling_percent_of_conductivity": 9}, "ground_state": {"method": "r²SCAN+rVV10", "program": "dft", "energy_above_hull_meV_per_atom": 0, "magnetic_order": "none"}, "notes_on_the_results": {"notes": ["The conductivity would be 14% higher without four-phonon scattering, and unchanged in the relaxation-time approximation.", "Our own correction for the longest sound waves, which phono3py's mesh samples poorly, gives 9% of the conductivity.", "The grains' walls are taken to scatter every phonon. The conductivity in grains includes 0.13 W/(m K) of tunnelling, which was calculated again with the walls' scattering added to the modes' widths. The values by axis within one grain include tunnelling.", "Tunnelling isn't calculated again for the mean values without four-phonon scattering and with one isotope of each element, but is held at 0.13 W/(m K).", "By the fitted force constants, the lowest optical mode at Γ is 47 cm⁻¹, moving the atoms mostly perpendicular to c, with 88% of its kinetic energy on Se and 12% on Na (12% on Na2); and the lowest mode of the waves that double the cell, at A, is 29 cm⁻¹, moving the atoms mostly perpendicular to c, with 80% of its kinetic energy on Se and 20% on Na (11% on Na2). Under 40 cm⁻¹ the fit can be off by tens of cm⁻¹, and can hide a weak instability. A mode can be low because its atoms are heavy, so these shares needn't show which atom is held most loosely.", "At 300 K its phonons are strongly damped. Heat then also shifts their frequencies, which is left out, and can change the value by a third or more.", "A separate calculation of its harmonic spectrum, by frozen waves, found no imaginary mode at its own wavevectors.", "The remaining notes are on the crystal's structure and ground state.", "Only estimates put some other structures of this formula higher, so one may still be lower. They rest partly on a stored DFT result in the DFT code's r²SCAN, shifted by a fit to the scale of the DFT code's r²SCAN+rVV10, and partly on a structure that a learned potential relaxed, and DFT didn't.", "At its size, the gap in r²SCAN+rVV10 is typically 20 to 40% too narrow, by our tests, and can be under half the real one."]}, "run_times": {"this_property": ["Drawing of randomly displaced supercells: 1 s on 4 vCPUs (AMD EPYC).", "r²SCAN+rVV10 single point, 80 runs: from 5 s (32 atoms, 2×2×2 k-mesh) to 27 s (40 atoms, 30 k-points) on 16 vCPUs (AMD EPYC), summing to 14 min.", "r²SCAN+rVV10 single point, 2 runs (24 atoms, 2×2×2 k-mesh): 13 to 15 s each on 4 vCPUs (AMD EPYC).", "r²SCAN DFPT permittivity and Born charges with their ground state (8 atoms, 147 k-points, further k-points of its own for the field's response): 29 s on 16 vCPUs (AMD EPYC).", "phono3py and FourPhonon, phonon Boltzmann transport with three-phonon scattering and randomly sampled four-phonon processes, after a fit of force constants to given forces (8 atoms, 1,575 three-phonon q-points): 2.4 min on 16 vCPUs (AMD EPYC).", "Together these used 4.5 vCPU-hours."]}}